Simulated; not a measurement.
{"formula": "VPt3", "space_group": "I4/mmm", "property": "relaxed structure and ground state", "method": {"name": "RPBE", "program": "dft", "in_general": "The crystal is relaxed with density functional theory in a plane-wave PAW code, using RPBE, a GGA functional, with spin. DFT starts from a learned potential's guess (PET-MAD or PET-OMat) where that lies near the starting structure, and from the starting structure too where the guess goes far. A few collinear magnetic orders are tried wherever a moment survives, and the relaxation keeps the starting symmetry unless such an order lowers it. All this is at 0 K, for perfectly ordered crystals, without zero-point energy, spin–orbit coupling, a Hubbard U or long-range dispersion forces."}, "structure": {"cell": {"a": 3.912, "c": 7.98}, "sites": [["V", "2a", 0, 0, 0], ["Pt", "2b", 0, 0, 0.5], ["Pt", "4d", 0, 0.5, 0.25]], "relaxed_in": "RPBE", "starting_structure": "a measured one from the Crystallography Open Database", "before_relaxation": {"space_group": "I4/mmm", "cell": {"a": 3.861, "c": 7.824}, "sites": [["V", "2a", 0, 0, 0], ["Pt", "2b", 0, 0, 0.5], ["Pt", "4d", 0, 0.5, 0.25]]}}, "values": {"volume_Å3_per_atom": 15.26, "density_g_per_cm3": 17.3, "formation_energy_eV_per_atom": -0.464, "band_gap_eV": 0.0, "magnetic_order": "antiferromagnetic", "net_spin_moment_μB_per_formula_unit": 0.0, "largest_atomic_spin_moment_μB": 1.01}, "measured": ["Measured at an unlisted temperature: a = 3.861 Å and c = 7.824 Å (Dwight et al., Acta Crystallographica 14, 75, 1961; COD 2311011). The relaxed volume is 4.7% larger."], "notes_on_the_results": {"notes": ["Relaxed VPt₃: space group I4/mmm, 4 atoms in the primitive cell, 15.26 Å³ per atom, 17.30 g/cm³", "Neighbours: V has 12 Pt (4 at 2.77 and 8 at 2.79 Å) [cuboctahedron]. Pt1 has 4 V at 2.77 Å and 8 Pt at 2.79 Å [cuboctahedron]. Pt2 has 8 Pt (4 at 2.77 and 4 at 2.79 Å) and 4 V at 2.79 Å [cuboctahedron]. The shortest V–V distance is 3.91 Å.", "Formation energy: −0.464 eV per atom, from bcc V (space group Im-3m) and fcc Pt (space group Fm-3m).", "Magnetism: antiferromagnetic, with no net moment. Spins are opposed in all of the V–V pairs at 3.91 Å and in half at 4.86 Å. The spins form alternating (110) layers, 2.8 Å apart. The moments within atomic spheres, whose radii are about 0.4 of each atom's shortest bond and so grow with it, are V ±1.01, Pt1 ±0.06 μB.", "This is the lowest state found from five collinear starts. On the structure relaxed from parallel spins, rougher runs with fewer k-points give the states these energies in meV per V, by the share of V–V pairs that are opposed: this order (all at 3.91 Å and half at 4.85 Å), −15.2; parallel, 0; none at 3.91 Å and all at 4.85 Å, +0.1; no moments, +26. With each relaxed and with the full k-points, this state lies 15.5 meV per V below parallel spins.", "Band gap (RPBE): none, so it is a metal. The density of states at the Fermi level, averaged over about 0.1 eV, is 0.83 per eV per atom."]}, "run_times": {"this_calculation": ["The learned potential PET-OMat, first guess at the structure, which DFT may not use (4 atoms): 9 s on 4 vCPUs (Intel Xeon).", "RPBE single point, 5 runs: from 3 s (4 atoms, 600 k-points, light settings) to 12 s (8 atoms, 300 k-points, spin-polarised, light settings) on 4 vCPUs, summing to 34 s.", "RPBE single point (8 atoms, 1,728 k-points, spin-polarised): 17 s on 16 vCPUs (AMD EPYC).", "RPBE relaxation (4 atoms, 600 k-points, spin-polarised, 5 steps): 10 s on 4 vCPUs (Intel Xeon).", "RPBE relaxation, 2 runs (spin-polarised, 4 steps): 8 s (4 atoms, 3,456 k-points) and 26 s (8 atoms, 1,728 k-points) on 16 vCPUs (AMD EPYC).", "RPBE single point (8 atoms, 300 k-points, spin-polarised, light settings): 35 s on 4 vCPUs (Intel Xeon).", "RPBE single point with band energies (8 atoms, 1,728 k-points, bands at 302 k-points, spin-polarised): 25 s on 16 vCPUs (AMD EPYC).", "Together these used 26 vCPU-minutes."]}}